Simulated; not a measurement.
{"formula": "Sn3Te2S", "space_group": "Immm", "property": "orbital make-up of the electronic states", "method": {"name": "r²SCAN+rVV10, with Löwdin's projections of the states", "program": "our DFT code", "known_error": "In our tests on 61 crystals, our DFT code and VASP agreed within 0.05 eV on a centre and 1 point on a share nine times in ten, but another choice of orbitals often changes a share by 10 to 60% of itself, and typically moves a centre by 0.1 eV, or by 0.3 for an early metal's d and 0.7 for a metal's p."}, "notes": ["Our DFT code projects the states on free atoms' orbitals, made orthogonal by Löwdin's method, and our own script averages over energy, so counts and shares are approximate.", "A shell's centre is the mean energy of the middle 80% of its filled states, over all its element's atoms, and its marks are the means around their 10% and 90% points. Its count includes its share of the bonds, so a formally empty shell has one too.", "Energies are from the Fermi level, and states are counted down to −17 eV. A shell may have gaps between its marks, so its centre is a mean and needn't be a level. Weight in a distant band can pull a mark far out, and the centre too.", "Densities of states are of both spins, and are converged to about 5%, except beside narrow peaks and in dips. Those at the Fermi level are averaged over about 0.1 eV, so beside a steep edge they take in its tail.", "The rest of the states lies in shells that aren't named, such as most elements' outer s, or in no orbital, as between the atoms.", "These states are calculated without spin–orbit coupling, which would split Sn 5p and Te 5p.", "The remaining notes are on the crystal's structure and ground state.", "The ground state's two gaps alone don't show whether spin–orbit coupling has inverted the bands."], "caution": "The crystal's structure or ground state is in some doubt; see the notes after the results.", "values": {"filled_shells": {"Sn 5s": {"electrons_per_atom": 1.9, "centre_eV": -6.55, "lower_mark_eV": -9.6, "upper_mark_eV": -1.4}, "Sn 5p": {"electrons_per_atom": 1.9, "centre_eV": null, "lower_mark_eV": null, "upper_mark_eV": -1.6}, "Te 5s": {"electrons_per_atom": 1.8, "centre_eV": -11.82, "lower_mark_eV": -12.6, "upper_mark_eV": -7.6}, "Te 5p": {"electrons_per_atom": 4.3, "centre_eV": -3.36, "lower_mark_eV": -7.0, "upper_mark_eV": -1.2}, "S 3p": {"electrons_per_atom": 4.6, "centre_eV": -3.74, "lower_mark_eV": -6.8, "upper_mark_eV": -1.8}}, "states_at_the_fermi_level_per_eV_per_atom": 0.015, "mean_states_per_eV_per_atom_in_ranges_from_the_fermi_level": {"−1.5 to 0 eV": 0.33, "−0.3 to 0 eV": 0.026, "0 to 0.3 eV": 0.068, "0 to 1.5 eV": 0.46}, "shares_at_the_fermi_level_percent": {"Sn 5p": 59, "Te 5p": 12, "Sn 5s": 9, "Te 5s": 6, "S 3p": 4, "the rest": 10}, "states_at_the_fermi_level_per_eV_per_atom_of_its_element": {"Sn 5s": 0.003, "Sn 5p": 0.018, "Te 5s": 0.003, "Te 5p": 0.006, "S 3p": 0.004}}, "structure": {"cell": {"a": 4.342, "b": 6.194, "c": 13.003}, "sites": [["Sn", "2a", 0, 0, 0], ["Sn", "4i", 0, 0, 0.3506], ["Te", "4j", 0.5, 0, 0.1737], ["S", "2d", 0.5, 0, 0.5]], "relaxed_in": "r²SCAN+rVV10", "starting_structure": "a calculated one from the Alexandria database"}, "ground_state": {"method": "r²SCAN+rVV10", "program": "our DFT code", "energy_above_hull_meV_per_atom": 71, "magnetic_order": "none"}, "notes_on_the_results": {"notes": ["Part of Sn 5p lies far down, among the s bands, which pull its lower mark down to −11.9 eV, and can pull its centre too, which comes out at −4.49 eV, so neither is given as a value.", "Within 1.5 eV of the Fermi level the density of states, per eV and atom and averaged over about 0.1 eV, is highest (0.76) at +1.00 eV. Within 1.5 eV of the Fermi level it is lowest (0.007) at −0.05 eV.", "The remaining notes are on the crystal's structure and ground state.", "The ground state's bands, in r²SCAN+rVV10, touch or overlap only slightly, and that functional can close a real gap."]}, "run_times": {"this_property": ["Our DFT code, r²SCAN+rVV10 single point with density of states (6 atoms, 7×7×7 k-mesh, 16×16×16 k-mesh for the density of states): 31 s on 16 vCPUs (AMD EPYC)."]}}